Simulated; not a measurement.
{"formula": "KYbP3O9", "space_group": "P-6c2", "property": "lattice thermal conductivity", "of": {"temperature_K": 600}, "method": {"name": "the phonons' Boltzmann equation with three-phonon, four-phonon and isotope scattering but none by electrons, and wave-like tunnelling between branches, on forces from r²SCAN", "program": "The DFT code, phono3py 4.13 and FourPhonon 1.3, with our own scripts for the force constants", "known_error": "In our tests near 300 K, some in PBEsol, crystals that were too anharmonic for this method or had imaginary modes came out at 0.3 to 4 times the measured value."}, "notes": ["The crystal is taken as perfectly ordered, and any mixing of its elements on one kind of site, as in a solid solution, would usually lower the conductivity, and greatly if their masses differ widely.", "In r²SCAN the crystal has no gap, or one of under 0.1 eV. Heat that electrons carry, which is most of a good metal's, is left out, and so is their scattering of phonons. In our test, InAs, InSb and black phosphorus, whose calculated gaps are under 0.1 eV, came within 13% of their measured conductivities. Cu, TiC and θ-TaN came within 15% of the lattice's part in published calculations that have that scattering, but W was 4 times as high. Al was about 2 to 3.5 times as high as published even without it. TiN, HfN, TaC and NbC, which were checked for their high values, were 4 to 9 times as high as published lattice parts.", "An element's sites are numbered in the order in which the structure lists them.", "The supercells' electrons are smeared by 0.2 eV, which weakens any anomaly that comes from the Fermi surface.", "Wavevectors q are in the reciprocal axes of the conventional cell.", "The values leave out spin–orbit coupling.", "The remaining notes are on the crystal's structure and ground state.", "r²SCAN binds trivalent Yb too weakly, by about 0.6 eV for each Yb atom beyond its usual error, and divalent YbCl₂ by 0.4, in our tests against measurement."], "caution": "Some of these results are doubtful; see the notes after them.", "values": {"conductivity_W_per_m_K": null}, "structure": {"cell": {"a": 6.846, "c": 10.436}, "sites": [["K", "2a", 0, 0, 0], ["Yb", "2c", "1/3", "2/3", 0], ["P", "6k", 0.4347, 0.0661, 0.25], ["O", "6k", 0.4418, 0.3036, 0.25], ["O", "12l", 0.0516, 0.3815, 0.1275]], "relaxed_in": "r²SCAN", "starting_structure": "a guess, made by putting other elements into another crystal's structure, and relaxing or resizing it with learned potentials"}, "ground_state": {"method": "r²SCAN", "program": "dft", "energy_above_hull_meV_per_atom": 59, "magnetic_order": "none"}, "notes_on_the_results": {"notes": ["The conductivity isn't settled, since at 600 K the calculated widths of its phonons are on average 37.3% of their frequencies, counting none as over 100%, and we trust this perturbation theory only up to 8%. Without four-phonon scattering, whose calculated rates are unsure once they are so high, the mean width would be 10.9%. The fitted force constants give no imaginary phonon.", "The solution itself came to 0.99 W/(m K), as a mean over directions. That and the figures below may be far off, and count as no values. In our tests, crystals that were too anharmonic mostly came out at 0.4 to 0.9 times their measured conductivities, but CuI at 4 times. The force constants were fitted to the forces in 50 randomly displaced supercells, without the long-range forces of Born charges, which need a gap.", "By direction, the solution came to 0.77 W/(m K) in the plane of a and b, and 1.43 along c.", "The heat capacity is 2.36 MJ/(m³ K). In displacements as large as classical thermal motion's, the cubic forces are 21% of the harmonic ones. The strongest bonds set that figure, which says little of a loosely held atom. Over all the modes, most of which carry little heat, the phonons' widths are on average 37.3% of their frequencies, and would be 10.9% without four-phonon scattering. Four-phonon collisions make 48% of the scattering of those that carry the heat.", "Half of the heat is carried by phonons below 68 cm⁻¹, and nine tenths below 1239, in a spectrum that reaches 1289 and whose widest gap runs from 752 to 910. Half is carried by free paths of over 0.30 nm, in modes that hold 1.5% of the heat capacity. Half is carried by phonons that are faster than 1.7 km/s, and half by those that live longer than 0.27 ps. These medians follow whichever modes still carry the heat, so more scattering can raise them.", "By frequency, in steps of 200 cm⁻¹ from zero, the shares of the heat are 65, 11, 8, 3, 0, 2 and 11%. By branch, counted from the lowest at each wavevector, the first 6 carry 3, 26, 11, 3, 4 and 3%, and the other 78 together 51%.", "These are the 8 modes with the largest shares of the heat on this mesh of 245 wavevectors, each with its number of equivalent wavevectors, its frequency, speed and lifetime, and their joint share: branch 2 at q = (1/7, 0, 0), ×6, 21 cm⁻¹, 2.4 km/s, 2.2 ps, 13.9%; branch 2 at q = (1/7, 0, 1/5), ×12, 26 cm⁻¹, 2.2 km/s, 0.51 ps, 4.8%; branch 84 at q = (2/7, 1/7, 2/5), ×24, 1259 cm⁻¹, 2.2 km/s, 0.68 ps, 4.1%; branch 3 at q = (1/7, 0, 1/5), ×12, 45 cm⁻¹, 3.5 km/s, 0.15 ps, 3.5%; branch 3 at q = (1/7, 0, 0), ×6, 36 cm⁻¹, 4.1 km/s, 0.13 ps, 2.6%; branch 2 at q = (1/7, 1/7, 0), ×6, 34 cm⁻¹, 1.9 km/s, 0.71 ps, 2.0%; branch 2 at q = (1/7, 0, 2/5), ×12, 38 cm⁻¹, 2.1 km/s, 0.31 ps, 2.0%; branch 2 at q = (1/7, 1/7, 1/5), ×12, 36 cm⁻¹, 1.6 km/s, 0.48 ps, 1.7%. The modes nearest Γ also stand for the longer waves that the mesh misses, so their shares, and those of the lowest frequencies, depend on the mesh. The four-phonon rates are sampled at random, so the lifetime and share of a mode that is scattered mostly that way can be far off.", "It would be 18% higher without four-phonon scattering, the same with one isotope of each element, and the same by relaxation times. Tunnelling between modes gives 96% of it, or 0.95 W/(m K), which is left out of the shares of the heat above. In grains of 100 nm, whose walls scatter every phonon, it is 0.99 W/(m K), or 100% as much. That includes 0.95 W/(m K) of tunnelling, which was calculated again with the walls' scattering added to the modes' widths. Of the heat in those grains, tunnelling aside, half is carried below 68 cm⁻¹ and nine tenths below 1239, and the lowest three branches carry 39%. With tunnelling, the conductivity within such a grain is 0.77 W/(m K) along a, 0.77 along b and 1.43 along c. Tunnelling isn't calculated again for the mean values without four-phonon scattering and with one isotope of each element, but is held at 0.95 W/(m K).", "By the fitted force constants, the lowest optical mode at Γ is 57 cm⁻¹, with 48% of its kinetic energy on Yb, 22% on K, 20% on O (17% on O2) and 11% on P; and the lowest mode of the waves that double the cell, at M, is 8 cm⁻¹, with 93% of its kinetic energy on O (72% on O2 and 21% on O1). Under 40 cm⁻¹ the fit can be off by tens of cm⁻¹, and can hide a weak instability. A mode can be low because its atoms are heavy, so these shares needn't show which atom is held most loosely.", "At 600 K its phonons are strongly damped. Heat then also shifts their frequencies, which is left out, and can change the value by a third or more. The widths and the four-phonon share may be too high, and the conductivity too low, since the crystal has stiff bonds, with phonons up to 1289 cm⁻¹, and where such bonds swing, as in a molecular ion, this method can overstate four-phonon scattering.", "Its harmonic spectrum, by frozen waves, leaves it unsettled whether any mode is imaginary. The lowest came out at 4i cm⁻¹ at q = (1/3, 1/3, 1/6).", "The remaining notes are on the crystal's structure and ground state.", "r²SCAN puts ytterbium's filled 4f states too high, which often closes a gap. In that functional the crystal's electrons nearly fill whole bands, so the real one may well be a semiconductor.", "Spin–orbit coupling takes the ground state's density of states at the Fermi level from 0.20 to 0.00 per eV per atom."]}, "run_times": {"this_property": ["Drawing of randomly displaced supercells: 2 s on 4 vCPUs (Intel Xeon).", "r²SCAN single point, 54 runs: from 16 s (84 atoms, 2×2×2 k-mesh) to 5.3 min (140 atoms, 40 k-points) on 16 vCPUs, summing to 78 min.", "phono3py and FourPhonon, phonon Boltzmann transport with three-phonon scattering and randomly sampled four-phonon processes, after a fit of force constants to given forces (28 atoms, 245 three-phonon q-points): 3.1 min on 16 vCPUs (AMD EPYC).", "Together these used 22 vCPU-hours."]}}